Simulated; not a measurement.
{"formula": "Pd8AuIn2", "space_group": "C2/m", "property": "electric field gradients and quadrupole couplings", "method": {"name": "r²SCAN", "program": "our DFT code", "known_error": "These runs use's own PAW data, which differ from the ground state's."}, "notes": ["The gradients are for atoms at rest. Vzz is the tensor's principal value of largest size. A coupling is the size of eQVzz/h, for the isotope's tabulated quadrupole moment Q (Stone, IAEA, INDC(NDS)-0833, 2021). A site's number counts its element's sites in the structure's order.", "Spin–orbit coupling is left out, which can move the gradients at and beside Au and In. In our tests it moved some heavy elements' by next to nothing, and Bi's in Bi₂Se₃ by over half."], "caution": "Some of these results are doubtful; see the notes after them.", "values": {"sites": {"Pd1": {"Vzz_1e21_V_per_m2": 3.69, "asymmetry": 0.56, "isotope": "105Pd", "quadrupole_coupling_size_MHz": 58.9, "highest_NQR_line_MHz": 16.8}, "Pd2": {"Vzz_1e21_V_per_m2": -2.14, "asymmetry": 0.94, "isotope": "105Pd", "quadrupole_coupling_size_MHz": 34.2, "highest_NQR_line_MHz": 9.14}, "Pd3": {"Vzz_1e21_V_per_m2": 4.01, "asymmetry": 0.83, "isotope": "105Pd", "quadrupole_coupling_size_MHz": 64.0, "highest_NQR_line_MHz": 17.4}, "Pd4": {"Vzz_1e21_V_per_m2": 1.68, "asymmetry": 0.96, "isotope": "105Pd", "quadrupole_coupling_size_MHz": 26.9, "highest_NQR_line_MHz": 7.15}, "Au": {"Vzz_1e21_V_per_m2": 2.18, "asymmetry": 0.88, "Vzz_axis": "along b", "isotope": "197Au", "quadrupole_coupling_size_MHz": 28.8, "highest_NQR_line_MHz": 16.2}, "In": {"Vzz_1e21_V_per_m2": -4.48, "asymmetry": 0.86, "isotope": "115In", "quadrupole_coupling_size_MHz": 83.7, "highest_NQR_line_MHz": 13.1}}}, "structure": {"cell": {"a": 14.166, "b": 4.09, "c": 6.366, "beta": 107.5}, "sites": [["Pd", "4i", 0.0948, 0, 0.4562], ["Pd", "4i", 0.1769, 0, 0.9099], ["Pd", "4i", 0.3575, 0, 0.807], ["Pd", "4i", 0.4599, 0, 0.2744], ["Au", "2a", 0, 0, 0], ["In", "4i", 0.2792, 0, 0.3421]], "relaxed_in": "r²SCAN", "starting_structure": "a calculated one from the Alexandria database"}, "ground_state": {"method": "r²SCAN", "program": "our DFT code", "energy_above_hull_meV_per_atom": 36, "magnetic_order": "none"}, "notes_on_the_results": {"notes": ["At Au, a coarser mesh of k-points changes the gradient by 8%.", "By Löwdin's projections in our DFT code, Au's d orbitals hold 9.71 electrons, and dxy + dx²−y² − (dxz + dyz)/2 − dz² is −0.02, with z along the axis of Vzz. These counts move charge from anions to cations, so they compare only between sites with like neighbours, and to about 0.03 electron. A positive imbalance makes Vzz more positive, but uneven p orbitals, which aren't counted, often outweigh it.", "The gradient at Pd1, Pd2, Pd3 and Pd4 is what is left of large parts that cancel. In our repeats of gradients over 0.3 × 10²¹ V/m² that passed our other checks, our DFT code's and VASP's sizes differed by over a quarter at 3 of 36 sites of Pd.", "The gradient at Au is less sure than the known error says. Those of linear gold(I) were 11 to 38% too small, and those of square-planar gold(III) up to 1.9 mm/s off, most of all where the measured one is near zero.", "At Pd1, Pd2, Pd3, Pd4 and In, a coarser mesh of k-points may change the gradient by up to a quarter, or by 0.04 × 10²¹ V/m² where it is small.", "Where the asymmetry is near 1, Vzz's sign and axis say little."]}, "run_times": {"this_property": ["Our DFT code, r²SCAN single point with electric field gradients (11 atoms, 1,152 k-points): 33 s on 16 vCPUs (Intel Xeon).", "Our DFT code, r²SCAN single point with electric field gradients on a coarser k-mesh as a check (11 atoms, 560 k-points): 98 s on 4 vCPUs (Intel Xeon).", "Our DFT code, r²SCAN single point (11 atoms, 560 k-points): 21 s on 16 vCPUs (AMD EPYC).", "Together these used 21 vCPU-minutes."]}}